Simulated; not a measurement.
{"title": "Diffusion of Au through ScAl, by Sc vacancies", "series": ["Au in intermetallic compounds, on a host atom's site", "Guests in ScAl, on the Sc site"], "method": "Plane-wave PAW DFT in our DFT code, in a neutral periodic cell of the ideal crystal, of fixed size, at 0 K, with no zero-point energy or spin–orbit coupling. The learned potential PET-OMat-S 1.0 proposed starting structures, and gives none of the values. r²SCAN relaxed them with quicker settings: a 2×2×2 k-mesh, a smearing of 0.2 eV, coarser grids, larger cores for a host's late metals, and plane waves that fade out around 390 eV. r²SCAN's energies are single points at those structures, on a 5×5×5 mesh (interpolated from a coarser one) with that cutoff at 450 eV and a search for lower electronic and magnetic states, and are extrapolated from a smearing of 0.1 eV to none. PBEsol, RPBE and optB86b-vdW gave single points on the coarse mesh, with spin only where r²SCAN has moments and with those structures stretched to each one's own lattice, and take r²SCAN's correction for the mesh.", "search": "The potential found 8 forms and tried 65 paths between them. r²SCAN then made 9 relaxations, screened the saddles that could matter by single points, and made 5 climbing-image elastic bands, from bent starts. No saddle's vibrations were calculated. The search allows one vacancy, within 6.1 Å of the guest, and at most one host atom on a wrong site, so it leaves out clusters of vacancies. This is diffusion through the perfect lattice, while in a real film grain boundaries are often much faster.", "definitions": "The migration barrier is the highest saddle of the lowest path found on which the guest can travel without end, over the defect's lowest form. The pair has to travel as a whole, so the vacancy must also get round the guest, or leave it and come back. A binding energy is positive where the two attract. The activation energies are the highest saddle over the lone guest on its site, with and without the cost of making the vacancy, and hold at low temperature while few guests are paired. But where a vacancy costs less than the binding energy, most guests on these sites are paired in equilibrium, so the one with equilibrium vacancies counts from the pair, and equals the migration barrier. Clusters aren't allowed for. A guest that prefers another sort of site has to pay that difference too. A removed host atom goes to a reservoir at either of two limits. Each is where the host meets that pure element (hexagonal close-packed Sc; face-centred cubic Al) or, if that comes first, where the other element's vacancies cost nothing. Each method has its own limits, which are named as in r²SCAN. These are outer bounds, which ignore antisites, the host's other compounds and any that the guest would form. A relaxation volume is by how much the defect would swell a free crystal, and directions are on the conventional cell's three axes.", "known_errors": "Against measurements, the main method's activation energies with equilibrium vacancies, taken at a pure element's chemical potential or midway between the two and not at these records' narrower limits, were 51% off on average (2.25 eV, and at worst 101% too high, for Mo in MoSi₂) for 10 cases in TiC, ZrC, NbC, NiAl, MoSi₂, TiSi₂, CoSi₂ and TiN, and 9 were too high. That misses our mark for the values. The other functionals erred alike. The cell's size and the search's limits explain a part. The rest, which wasn't tested, is probably that real samples are off stoichiometry, and diffuse by clusters of defects or along boundaries. So diffusion in a real film may be many decades faster. The barrier wasn't checked apart from the other terms. In tests, a final mesh 1.6 times as dense moved 9 barriers by 0.01 eV on average (0.4% of their size, and 0.03 eV at most), and 21 vacancies' formation energies by 0.03 eV on average (1.4% of their size, and 0.13 eV at most). Cells of twice the size moved 14 barriers by 0.09 eV on average (3.0% of their size, and 0.39 eV at most), and 12 vacancies' formation energies by 0.07 eV on average (2.3% of their size, and 0.29 eV at most). VASP in our DFT code's place moved 7 barriers by 0.01 eV on average (0.3% of their size, and 0.02 eV at most), and 4 vacancies' formation energies by 0.01 eV on average (0.3% of their size, and 0.02 eV at most). The search can miss a lower path or form. Of 53 routes that a test searched again, twice as hard and with other potentials, 4 ended with a saddle or a resting form over 0.1 eV lower, and 2 with one that much higher, by up to 23% of the barrier. Binding energies are less sure in proportion. The denser mesh moved 7 of them by 0.03 eV on average (9% of their size, and 0.06 eV at most), and the larger cells moved 10 by 0.04 eV (10%, and 0.14 eV at most).", "doubts": ["Some of these results are doubtful; see the notes after them."], "host": {"name": "ScAl", "structure": "CsCl type", "space_group": "Pm-3m (221)", "r²SCAN lattice constants, Å": [3.371, 3.371, 3.371], "r²SCAN bulk modulus, GPa": 81, "supercell": "108 sites, at least 14.3 Å from their images", "formation energy, eV per atom": {"r²SCAN": -0.49, "PBEsol": -0.47, "RPBE": -0.43, "optB86b-vdW": -0.48}, "r²SCAN mean Bader charges, e": {"Sc": 1.28, "Al": -1.28}, "r²SCAN chemical potentials, in eV from the pure elements'": {"Sc-rich": {"Sc": 0.0, "Al": -0.98}, "Al-rich": {"Sc": -0.98, "Al": 0.0}}}, "values": {"migration barrier, eV": {"r²SCAN": 1.27, "PBEsol": 1.28, "RPBE": 1.09, "optB86b-vdW": 1.18}, "vacancy's formation energy, eV": {"against pure Sc": {"r²SCAN": 1.25, "PBEsol": 1.28, "RPBE": 1.04, "optB86b-vdW": 1.15}, "Sc-rich": {"r²SCAN": 1.25, "PBEsol": 1.28, "RPBE": 1.04, "optB86b-vdW": 1.15}, "Al-rich": {"r²SCAN": 0.26, "PBEsol": 0.35, "RPBE": 0.17, "optB86b-vdW": 0.2}}, "activation energy with equilibrium vacancies, eV": {"Sc-rich": {"r²SCAN": 2.36, "PBEsol": 2.44, "RPBE": 2.0, "optB86b-vdW": 2.21}, "Al-rich": {"r²SCAN": 1.38, "PBEsol": 1.5, "RPBE": 1.14, "optB86b-vdW": 1.26}}, "binding energy of the lowest pair, eV": {"r²SCAN": 0.16, "PBEsol": 0.13, "RPBE": 0.13, "optB86b-vdW": 0.12}, "activation energy at a fixed concentration of vacancies, eV": {"r²SCAN": 1.12, "PBEsol": 1.16, "RPBE": 0.96, "optB86b-vdW": 1.06}, "r²SCAN binding energy of a pair 5.84 Å apart, partly with the quicker settings, eV": -0.12, "the path's highest hop that moves the guest": {"in which": "an atom of Al moves 2.14 Å and the guest moves 1.9 Å", "its top over the lowest pair, eV": {"r²SCAN": 0.83, "PBEsol": 0.84, "RPBE": 0.71, "optB86b-vdW": 0.75}}, "directions": "That barrier is for travel in all three dimensions.", "agreement": "r²SCAN, PBEsol, RPBE and optB86b-vdW put the migration barrier from 1.09 to 1.28 eV, a spread of 15% of r²SCAN's value."}, "rates": {"about": "Each is log₁₀ of a rate in s⁻¹, as ν exp(−E/kT) with that functional's energy. ν is 3 THz, the frequency in a sine-shaped well of the limiting hop's r²SCAN height, length and mass. That leaves out the entropy and the number of equivalent hops, which can add two or more decades, and an error of 0.1 eV is 0.75 decades at 400 °C.", "one pair's passages over the highest saddle": {"100 °C": {"r²SCAN": -4.7, "PBEsol": -4.8, "RPBE": -2.3, "optB86b-vdW": -3.5}, "400 °C": {"r²SCAN": 2.9, "PBEsol": 2.9, "RPBE": 4.3, "optB86b-vdW": 3.7}, "800 °C": {"r²SCAN": 6.5, "PBEsol": 6.5, "RPBE": 7.4, "optB86b-vdW": 6.9}}}, "the lowest form, in r²SCAN": {"form": "The guest is on a site of Sc, 0.1 Å from its centre. Empty site: Sc (3.3 Å from the guest).", "guest's nearest atoms' distances, Å": {"Al": [2.72, 2.72, 2.72, 2.72, 2.76, 2.76, 2.76, 2.76], "Sc": [3.28, 3.29, 3.29, 3.29]}, "guest's Bader charge, e": -2.35, "guest's Bader volume, Å³": 29.3, "guest's moment, μB": 0.0, "relaxation volume, Å³": -15.2, "atoms around the guest (x y z from it, Å)": "Al 1.46 1.46 1.77; Al -1.46 1.46 1.77; Al 1.46 -1.47 1.76; Al -1.46 -1.47 1.76; Al 1.54 1.54 -1.70; Al -1.54 1.54 -1.70; Al 1.54 -1.55 -1.70; Al -1.54 -1.54 -1.70; Sc 0.00 3.28 0.00; Sc 3.29 -0.01 0.00; Sc -3.29 0.00 0.00; Sc 0.00 -3.29 0.00"}, "the highest saddle, in r²SCAN": {"on a hop in which": "an atom of Sc moves 3.59 Å", "that atom's nearest atoms' distances, Å": {"Au": [2.69], "Al": [2.73, 2.75, 2.79, 3.37]}, "guest's nearest atoms' distances, Å": {"Sc": [2.69, 2.69, 2.71, 2.93, 2.97, 2.99], "Al": [2.85, 2.97, 3.04, 3.05, 3.16]}, "guest's Bader charge, e": -2.28, "guest's Bader volume, Å³": 30.0, "guest's moment, μB": 0.0, "relaxation volume, Å³": -6.8, "atoms around the guest (x y z from it, Å)": "Sc 1.34 -1.37 1.88; Sc -1.93 1.87 0.04; Sc 1.34 -1.36 -1.91; Al 1.35 1.99 1.52; Sc 1.41 2.05 -1.54; Al 2.97 0.16 0.02; Sc -2.07 -1.42 -1.60; Sc -2.10 -1.44 1.57; Al -0.64 0.64 2.90; Al -0.19 -3.04 -0.02; Al -0.66 0.65 -3.02"}, "path": {"about": "Energies here are r²SCAN's with the quicker settings, over form A, which is the lowest with the final ones. These hops can be repeated without end, and each round advances the guest by 1.95 Å along [1 -1 1] on average.", "forms": {"A": {"energy, eV": 0.0, "form": "The guest is on a site of Sc, 0.1 Å from its centre. Empty site: Sc (3.3 Å from the guest)."}, "B": {"energy, eV": 0.09, "form": "The guest lies off the sites, 0.7 Å from the nearest. Empty or shared sites: Al (0.7 Å from the guest), Sc (2.2 Å from the guest). An atom of Al (2.7 Å from the guest) stands on a site of Sc."}, "C": {"energy, eV": 0.38, "form": "The guest lies off the sites, 0.73 Å from the nearest. Empty or shared sites: Al (0.7 Å from the guest), Sc (2.2 Å from the guest). An atom of Al (2.8 Å from the guest) stands on a site of Sc."}, "D": {"energy, eV": 0.5, "form": "The guest is on a site of Sc, 0.4 Å from its centre. Empty site: Sc (4.4 Å from the guest)."}}, "hops": [{"from": "B", "to": "C", "in which": "an atom of Sc moves 3.59 Å", "top, eV": 1.2}, {"from": "C", "to": "D", "in which": "an atom of Al moves 2.14 Å and the guest moves 1.9 Å", "top, eV": 0.84}, {"from": "D", "to": "C", "in which": "an atom of Al moves 2.14 Å and the guest moves 1.9 Å", "top, eV": 0.84}, {"from": "C", "to": "B", "in which": "an atom of Sc moves 3.59 Å", "top, eV": 1.2}, {"from": "B", "to": "B", "in which": "an atom of Al moves 3.25 Å", "top, eV": 1.01}]}, "notes_on_the_results": {"doubts": ["With the highest saddle the whole cell distorts (its far half by 0.17 Å), so that energy may depend much on the cell's size.", "A host atom's hop limits the path, and atoms can take wrong sites well under its top. Cycles with two host atoms on wrong sites weren't tried, so the barrier is an upper bound."]}, "run_times": ["r²SCAN relaxation of the perfect supercell, in our DFT code (108 atoms): 83 s on 16 vCPUs (AMD EPYC).", "r²SCAN single points at the full cutoff, on the fine mesh with a search for lower electronic states, and on the coarse mesh, in our DFT code, 10 runs (107 to 108 atoms): 31 to 50 s each on one H100.", "single points in PBEsol, RPBE, optB86b-vdW, in our DFT code, 4 runs (107 to 108 atoms): 9 to 35 s each on one H100.", "relaxations of a reference crystal or molecule in each functional, in our DFT code, 8 runs (1 to 2 atoms): 5 to 20 s each on 8 vCPUs (AMD EPYC, Intel Xeon).", "a search for forms and paths with the learned potential PET-OMat-S 1.0, which only proposes structures (107 atoms): 497 s on 8 vCPUs (Intel Xeon).", "a stretch of the search for the lowest path, which is many r²SCAN relaxations and elastic bands, in our DFT code (107 atoms): 123 s on one H100.", "a search for single sites' forms with the learned potential PET-OMat-S 1.0, which only proposes structures, 2 runs (107 to 108 atoms): 58 to 115 s each on 4 vCPUs (AMD EPYC, Intel Xeon).", "r²SCAN relaxations of one site, in our DFT code, 2 runs (107 to 108 atoms): 159 to 168 s each on 8 vCPUs (AMD EPYC)."]}